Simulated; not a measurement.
{"formula": "Cd4TeSe3", "space_group": "R3m", "property": "piezoelectric response", "method": {"name": "r²SCAN+rVV10, from the Berry phases and stresses of strained cells, the Born charges and the vibrations at Γ, at 0 K, with the response to a field in r²SCAN", "program": "dft", "known_error": "In our tests of r²SCAN on three crystals like wurtzite, d₃₃ was 2 to 20% from the measured one, and a soft crystal's coefficients, or those whose electrons' and atoms' parts largely cancel, can be much further off."}, "notes": ["The coefficients are the independent ones of one domain, in Voigt's notation, with x along a and y in the plane of a and b. e is for a held strain, and d for a free crystal.", "The remaining notes are on the crystal's structure and ground state.", "The ground state's two gaps alone don't show whether spin–orbit coupling has inverted the bands.", "With spin–orbit coupling a gap in r²SCAN+rVV10 is usually too narrow, unless the bands are inverted, so it needn't be nearer the real one than the gap without."], "caution": "Some of these results are doubtful; see the notes after them.", "values": {"largest_longitudinal_e_C_per_m2": 0.24, "largest_longitudinal_d_pC_per_N": 5.2, "largest_shear_d_pC_per_N": 8.4, "size_of_hydrostatic_d_pC_per_N": 0.5, "largest_longitudinal_g_mV_m_per_N": 56.3, "largest_thickness_coupling_k2_percent": 0.8, "largest_shear_thickness_coupling_k2_percent": 1.6, "largest_clamped_film_e31f_C_per_m2": 0.2, "largest_harvesting_figure_GPa": 0.4, "e_C_per_m2": {"e15": -0.1, "e22": 0.14, "e31": -0.08, "e33": 0.24}, "d_pC_per_N": {"d15": -4.7, "d22": 3.2, "d31": -2.3, "d33": 5.2}, "elastic_constants_GPa": {"C11": 74.3, "C12": 40.8, "C13": 36.7, "C33": 78.6, "C44": 12.0, "C14": 6.1}}, "structure": {"cell": {"a": 4.388, "c": 42.991}, "sites": [["Cd", "3a", 0, 0, 0], ["Cd", "3a", 0, 0, 0.2419], ["Cd", "3a", 0, 0, 0.4943], ["Cd", "3a", 0, 0, 0.747], ["Te", "3a", 0, 0, 0.3074], ["Se", "3a", 0, 0, 0.0612], ["Se", "3a", 0, 0, 0.5559], ["Se", "3a", 0, 0, 0.8085]], "relaxed_in": "r²SCAN+rVV10", "starting_structure": "a calculated one from the Alexandria database"}, "ground_state": {"method": "r²SCAN+rVV10", "program": "dft", "energy_above_hull_meV_per_atom": 14, "magnetic_order": "none"}, "notes_on_the_results": {"notes": ["The longitudinal e is largest in size along c, at +0.24 C/m². Of that, −0.73 comes from the electrons with the atoms held, and +0.97 from the atoms' shifts, to which the vibration at 154 cm⁻¹ (47% Te, 42% Cd and 11% Se, by kinetic energy) gives +0.52.", "A plate's most nearly longitudinal thickness vibration has a coupling k² of up to 0.8%, with the plate's normal along c. Along it, the static permittivity with the cell held is 10.2, and the stiffness against stretching is 79 GPa. A shear thickness vibration's k² is up to 1.6%, with the normal along (x, y, z) = (0.00, −0.58, 0.81). Its motion is along (x, y, z) = (0.00, 0.81, 0.58), with an e of 0.18 C/m² in size and a stiffness at zero field of 20.9 GPa. The static permittivity along that normal is 10.2.", "In a film that its substrate holds in the plane, the transverse coefficient e₃₁,f, which is the charge on its faces for a stretch in the plane, is up to 0.20 C/m² in size, with the film's normal along (x, y, z) = (0.00, −0.94, 0.33). With that normal, e₃₁,f is +0.20 C/m² for a stretch along (x, y, z) = (0.00, 0.33, 0.94), against +0.19 for one across that. Of the +0.20, −0.71 comes from the electrons with the atoms held, and +0.91 from the atoms' shifts. The harvesting figure e₃₁,f²/ε is up to 0.4 GPa, with the normal along (x, y, z) = (0.00, −0.94, 0.33), where the film's relative permittivity is 10.4.", "In size, the largest longitudinal d is 5.2 pC/N, along c. The largest voltage coefficient g of a plate with electrodes on its faces, which is d over the free crystal's permittivity, both along its normal, is 56.3 mV m/N, along c. The largest shear coefficient of any cut is 8.4 pC/N in size, with the field along (x, y, z) = (0.00, −0.58, 0.82), and the shear in a plane that contains the field. The hydrostatic coefficient, which is the polarisation that an equal pressure on all sides gives, is 0.5 pC/N in size. For a field along the polar axis, in whichever sense gives the larger result, the least of the three principal strain coefficients is −2.3 pC/N.", "The electrons' and the atoms' parts largely cancel, so e and the figures that follow from it are rough.", "Spin–orbit coupling more than halves the gap in r²SCAN+rVV10, so these values, which leave it out, may be far off.", "The remaining notes are on the crystal's structure and ground state.", "Another structure of this formula, one from the Materials Project in space group Pmm2, lies 6 meV per atom below the crystal.", "In r²SCAN+rVV10, a gap as narrow as this crystal's is often half the real one, or less."]}, "run_times": {"this_property": ["r²SCAN+rVV10 finite-difference Γ-point phonons with their ground state (8 atoms, 196 k-points): 91 s on 16 vCPUs (AMD EPYC).", "r²SCAN DFPT permittivity and Born charges with their ground state (8 atoms, 196 k-points, 196-point k-mesh for the density and further k-points of its own for the field's response): 56 s on 16 vCPUs (AMD EPYC).", "r²SCAN+rVV10 single point with Berry-phase polarisation, 5 runs (8 atoms, 11×11×11 k-mesh): 92 s to 3.8 min each on 16 vCPUs (AMD EPYC), summing to 14 min.", "Together these used 4.5 vCPU-hours."]}}